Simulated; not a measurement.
{"title": "HBr turning OH into H₂O, on bare rutile SnO₂(110) (after 1 HBr)", "sort": "an anion's removal by an acid", "process": "chemical etching, by neutral molecules or atoms in a vacuum, with no ions, light or solvent", "equation": "*Sn + *OH + HBr(g) → *Sn–Br + H₂O(g)", "notation": "A star marks an atom that is bound to the rest of the solid, a dot a dangling bond, and (g) one molecule or atom in the gas. A cation is written with every halogen that touches it, shared ones included, and without its other anions, so that isn't its valence.", "surface": "bare rutile SnO₂(110). The surface had already been through *Sn + *O + HBr(g) → *Sn–Br + *O–H. Each earlier step gave the lowest such product that a search found, whatever its barrier.", "molecules": ["HBr, hydrogen bromide"], "series": [{"series": "A molecule parts over two of the surface's atoms (the etchant: HBr; the proton's relay: none; the earlier steps: 1 × HBr on one anion; the atoms to which its halves are drawn: a cation and OH)", "what_changes": "the surface and its site", "here": "bare rutile SnO₂(110); Sn and OH"}, {"series": "A molecule parts over two of the surface's atoms (the etchant: HX; the proton's relay: none; the surface: bare rutile SnO₂(110); the earlier steps: 1 × HX on one O; the atoms to which its halves are drawn: Sn and OH)", "what_changes": "the halogen X", "here": "Br"}], "method": {"slab": "The slab was cut from the bulk crystal, with 4 trilayers, of which the lowest 2 are held. Its back is bare and relaxed. For this record DFT relaxed all but the 72 held atoms of the slab's 146 (Sn₄₈HO₉₆Br), in a periodic cell of 11.71 by 11.71 Å at 70° (1.29 nm²) that is 30 Å high. The cell's sides and the held atoms' places were set beforehand, with our DFT code, another plane-wave PAW code.", "dft": "Plane-wave PAW DFT in VASP 6.6.1, with a cutoff of 500 eV, the Γ point alone, Gaussian smearing of 0.01 eV and a dipole correction. Each gas is one molecule in a box, at the same cutoff. The PAW datasets are VASP's Br_GW, H_GW, O_GW_new and Sn_d, whose projectors are applied in real space on slabs. Structures were converged on r²SCAN+rVV10's own forces, to 0.03 eV/Å unless a doubt says otherwise, by our optimiser, in which a learned potential only chooses the next point. Each energy is then a single point from a fresh start, with its total moment held at a whole number. Where a closed shell on a slab had orbitals that polarise easily, or a narrow gap, a start with opposed moments was tried too, and a triplet if that won, if the gap was narrow or, in r²SCAN+rVV10, if one atom had filled and empty levels close together. A molecule with a small gap was tried at other total moments. Other methods began from r²SCAN+rVV10's moments, and on a slab kept an open shell's total. The lowest state is given, and that search can miss a lower one. The values in HSE06-D3(BJ), rev-vdW-DF2 and RPBE are such single points on r²SCAN+rVV10's structures, and not those methods' own minima or saddles. RPBE has no dispersion term, so can put a state that dispersion binds, as it does a large adsorbed molecule, far too high. Short launches in RPBE start each run, seed its spins, and print the charges of r²SCAN+rVV10's orbitals, which they then hold still. Their energies and forces, of which VASP can warn, aren't used. HSE06's exact exchange is on VASP's coarser grid (PRECFOCK = Fast), which by an estimate puts about 1% of such cases off by 0.02 to 0.05 eV, or over 10% of a small value.", "search": "Paths were searched with the potential PET-MAD (PET-MAD-S 1.6, learned from r²SCAN without spin), with D3(BJ) added. From 3 choices of reacting atoms it relaxed 80 poses with the bonds half made, tried to climb from 3 of them to saddles, and drove the bonds from 10 other starts, and found 5 paths, repeats included. The choices were of these sorts: over two bonded atoms; over two atoms that aren't bonded. One of the lowest paths was then tried in DFT. A lower path, or another reaction altogether, may exist. Any barrier between the gas and the path's start wasn't searched for in DFT. Beside those counts, a second search from 23 new starts, with another learned potential, offered DFT one further path. The lowest product was also sought by a second search, from new starts.", "zero_point_terms": "They are harmonic, from the vibrations of 19 atoms at and around the reacting bonds, with all the others held. DFT's are from central differences of 0.03 Å, which soften the turning of an X–H, so that a free H₂'s or HF's reads up to about 200i cm⁻¹. "}, "known_errors": ["This sort of step hasn't been checked against measurements. Where 17 saddles from the same search were set against experiments, mostly for small molecules on silicon and metals, r²SCAN+rVV10's energy from the gas was off by 0.38 eV on average (70% of their mean size), and too low in 16. These checks, and any counts of repeated searches, are from calculations in our DFT code, another code. The quickest 26 of 28 steps that were searched afresh in both codes had the same sort of outcome, though in one a search found only a part of the path. Their r²SCAN+rVV10 barriers and other energies differed by a mean 0.018 eV (under 2%), and by at most 0.05 eV but for two reaction energies (0.13 and 0.28 eV), whose searches probably found different products. The other 2 weren't compared.", "In a random 44 steps with a whole barrier, a harder search from another seed moved that by a mean 0.04 eV (3%), and lowered no highest saddle by over 0.05 eV, but in two it found only a barrier 0.3 or 0.5 eV (5 or 48%) higher. Of eight with a partial or stray path, it lowered one by 1.05 eV (75% of those barriers' mean). Of 11 with no barrier, it gave a saddle in one. ", "Energies are electronic ones, extrapolated to no smearing, with no zero-point, thermal or entropy terms and no spin–orbit coupling. They hold for this slab and coverage, and the slab's size wasn't varied for this case.", "A surface that earlier steps prepared may not be in its lowest form. "], "doubts": ["Binding on this face changes with the number of layers. On the bare slab, split water is bound about 0.1 eV (6%) more weakly than with five or six."], "reacting_bonds": {"mechanism_searched": "The molecule's Br goes to Sn. Its H goes to OH, which leaves as H₂O.", "site_and_mechanism": "over two atoms that aren't bonded", "bonds_to_form": ["Sn118–Br147", "O139–H148"], "bonds_to_break": ["Br147–H148"], "bonds_free_to_break_or_stay": ["O139–Sn121", "O139–Sn126"]}, "outcome": "No barrier was found along this path. DFT followed it downhill to the reacted state. It starts 0.20 eV below the reactants apart, with the gas's nearest atom 2.7 Å from one of the surface's. The step's largest rise is from the path's end to the products apart.", "values": [{"quantity": "barrier from the path's start to its end", "definition": "No saddle was found, in r²SCAN+rVV10. The other methods didn't test that.", "eV": {"r²SCAN+rVV10": 0.0}}, {"quantity": "largest rise", "definition": "Each method's own largest rise from one state to a later one, between the reactants and the products, among the states that it calculated. In r²SCAN+rVV10 it's from the path's end to the products apart. In r²SCAN+rVV10 its surface after the step lies 0.86 eV above the lowest product found, so a better way to the gas may need up to that much less.", "eV": {"r²SCAN+rVV10": 2.22, "HSE06-D3(BJ)": 2.06, "rev-vdW-DF2": 1.96, "RPBE": 1.35}, "agreement": "The slab's 3 methods with dispersion span 0.26 eV, or 12% of r²SCAN+rVV10's value.", "zero_point_term_to_add_eV": {"r²SCAN+rVV10": -0.09}}, {"quantity": "reaction energy", "definition": "The energy of the products apart less that of the reactants apart. It's negative where the step releases energy. The surface after was relaxed from this path's end, and may not be in its lowest form.", "eV": {"r²SCAN+rVV10": 0.97, "HSE06-D3(BJ)": 0.72, "rev-vdW-DF2": 0.84, "RPBE": 0.85}, "agreement": "The slab's 3 methods with dispersion agree on the sign, and span 0.25 eV, or 26% of r²SCAN+rVV10's value. RPBE, without dispersion, has the same sign as r²SCAN+rVV10.", "zero_point_term_to_add_eV": {"r²SCAN+rVV10": 0.05}}, {"quantity": "reaction energy to the lowest product found", "definition": "The same equation's energy, to the lowest product of a separate search over sites and conformers, which a learned potential proposed and DFT relaxed. No path to that product was calculated. This case's series take this value. Its route or site: over two bonded atoms. In it Sn121 is bonded to O140, O133, O110, O130, O109 and Br147; Sn126 is bonded to O144, O138, O114, O129, O109 and Br147; Br147 is bonded to Sn126 and Sn121.", "eV": {"r²SCAN+rVV10": 0.11, "HSE06-D3(BJ)": -0.11, "rev-vdW-DF2": 0.04, "RPBE": 0.18}, "agreement": "The slab's 3 methods with dispersion disagree on the sign, and span 0.22 eV, or 200% of r²SCAN+rVV10's value. RPBE, without dispersion, has the same sign as r²SCAN+rVV10."}, {"quantity": "reaction energy before anything leaves", "definition": "The energy of the path's end less that of the reactants apart.", "eV": {"r²SCAN+rVV10": -1.25, "HSE06-D3(BJ)": -1.34, "rev-vdW-DF2": -1.12, "RPBE": -0.5}, "agreement": "The slab's 3 methods with dispersion agree on the sign, and span 0.22 eV, or 18% of r²SCAN+rVV10's value. RPBE, without dispersion, has the same sign as r²SCAN+rVV10.", "zero_point_term_to_add_eV": {"r²SCAN+rVV10": 0.13}}, {"quantity": "desorption energy of what leaves", "definition": "The energy of the products apart less that of the path's end. It includes the surface's relaxation afterwards, and no barrier to it was searched for. In r²SCAN+rVV10 its surface after the step lies 0.86 eV above the lowest product found, so a better way to the gas may need up to that much less.", "eV": {"r²SCAN+rVV10": 2.22, "HSE06-D3(BJ)": 2.06, "rev-vdW-DF2": 1.96, "RPBE": 1.35}, "agreement": "The slab's 3 methods with dispersion agree on the sign, and span 0.26 eV, or 12% of r²SCAN+rVV10's value. RPBE, without dispersion, has the same sign as r²SCAN+rVV10.", "zero_point_term_to_add_eV": {"r²SCAN+rVV10": -0.09}}], "states": {"about": "All of these are r²SCAN+rVV10's, unless a key names another method. An atom's number is its place in the cell, and a bonded neighbour is any atom within about 1.3 times the sum of the covalent radii, which at a saddle can be a mere contact. Energies count from the surface before the step, with any arriving gas far away. Stiff vibrations are the harmonic ones above 1300 cm⁻¹, of the atoms around the reacting bonds alone. A slab's gap and edges are those of the whole thin slab at its k-points, surface states and underside included, so they aren't the material's own. Where a molecule has no bound empty level, its LUMO is a state of its box. The dipole is the whole cell's, and is positive where its positive end is on top. Bader's charges are from VASP's smooth valence density, in basins that critic2 found, and in tests lay up to 0.23 e from those of our DFT code (about 6% of Si's, and 10% of H's). ", "in_order": [{"state": "the surface before the step", "is": "a minimum", "lengths_Å": {"O139–Sn121": 2.11, "O139–Sn126": 2.11}, "stiff_vibrations_per_cm": [3494], "bonded_neighbours_Å": {"Sn118": "O106 1.98, O136 2.04, O135 2.04, O130 2.06, O129 2.06", "Sn121": "O140 1.97, O133 2.06, O110 2.09, O130 2.10, O139 2.11, O109 2.11", "Sn126": "O144 1.97, O138 2.06, O114 2.09, O129 2.10, O139 2.11, O109 2.12", "O139": "H146 0.98, Sn126 2.11, Sn121 2.11"}, "bader_charges_e": {"Sn118": 2.49, "Sn121": 2.55, "Sn126": 2.55, "O139": -1.3}, "gap_eV": {"r²SCAN+rVV10": 1.39, "HSE06-D3(BJ)": 2.26}, "band_edges_from_the_vacuum_eV": {"r²SCAN+rVV10": {"highest_filled": -7.74, "lowest_empty": -6.35}, "HSE06-D3(BJ)": {"highest_filled": -8.44, "lowest_empty": -6.18}}, "dipole_e_Å": 0.0}, {"state": "the arriving gas", "is": "a molecule of HBr", "lengths_Å": {"Br147–H148": 1.42}, "stiff_vibrations_per_cm": [2650], "bonded_neighbours_Å": {"Br147": "H148 1.42", "H148": "Br147 1.42"}, "bader_charges_e": {"Br147": -0.13, "H148": 0.13}, "homo_lumo_gap_eV": {"r²SCAN+rVV10": 6.77, "HSE06-D3(BJ)": 7.31}}, {"state": "the path's start", "is": "no minimum, but the point from which DFT's free relaxation began, as the potential's search placed it", "energy_eV": -0.2, "lengths_Å": {"Sn118–Br147": 4.35, "O139–H148": 2.8, "Br147–H148": 1.42, "O139–Sn121": 2.11, "O139–Sn126": 2.11}}, {"state": "the path's end", "is": "a minimum", "energy_eV": -1.25, "lengths_Å": {"Sn118–Br147": 2.59, "O139–H148": 1.01, "Br147–H148": 2.2, "O139–Sn121": 2.35, "O139–Sn126": 2.35}, "stiff_vibrations_per_cm": [1512, 2934, 2955], "bonded_neighbours_Å": {"Sn118": "O135 2.06, O136 2.06, O106 2.09, O130 2.10, O129 2.10, Br147 2.59", "Sn121": "O140 1.97, O110 2.03, O133 2.05, O130 2.05, O109 2.08, O139 2.35", "Sn126": "O144 1.97, O114 2.03, O129 2.05, O138 2.05, O109 2.08, O139 2.35", "O139": "H148 1.01, H146 1.01, Sn126 2.35, Sn121 2.35", "Br147": "Sn118 2.59", "H148": "O139 1.01"}, "bader_charges_e": {"Sn118": 2.44, "Sn121": 2.53, "Sn126": 2.52, "O139": -1.37, "Br147": -0.53, "H148": 0.68}, "gap_eV": {"r²SCAN+rVV10": 1.45, "HSE06-D3(BJ)": 2.41}, "dipole_e_Å": 0.02}, {"state": "the surface after the step", "is": "a minimum", "lengths_Å": {"Sn118–Br147": 2.53}, "bonded_neighbours_Å": {"Sn118": "O136 2.07, O135 2.07, O106 2.10, O129 2.11, O130 2.11, Br147 2.53", "Sn121": "O140 1.96, O110 2.01, O130 2.04, O133 2.04, O109 2.06", "Sn126": "O144 1.96, O114 2.01, O138 2.04, O129 2.04, O109 2.06", "Br147": "Sn118 2.53"}, "bader_charges_e": {"Sn118": 2.42, "Sn121": 2.45, "Sn126": 2.45, "Br147": -0.5}, "gap_eV": {"r²SCAN+rVV10": 1.33, "HSE06-D3(BJ)": 2.12}, "band_edges_from_the_vacuum_eV": {"r²SCAN+rVV10": {"highest_filled": -8.04, "lowest_empty": -6.72}, "HSE06-D3(BJ)": {"highest_filled": -8.68, "lowest_empty": -6.56}}, "dipole_e_Å": -0.27}, {"state": "the leaving gas", "is": "a molecule of H₂O", "lengths_Å": {"O139–H148": 0.96}, "stiff_vibrations_per_cm": [1636, 3782, 3886], "bonded_neighbours_Å": {"O139": "H146 0.96, H148 0.96", "H148": "O139 0.96"}, "bader_charges_e": {"O139": -1.23, "H148": 0.62}, "homo_lumo_gap_eV": {"r²SCAN+rVV10": 7.2, "HSE06-D3(BJ)": 7.96}}]}, "structures": {"about": "Positions in Å of the reacting groups and the atoms that hold them, with the vacuum along +z. The minima and saddles are r²SCAN+rVV10's. The slab is periodic in its plane, so two bonded atoms may be printed a cell apart.", "the path's start": "O106 5.93 8.26 15.35; O109 4.05 10.96 16.32; O110 6.70 12.84 16.25; O114 1.37 9.11 16.25; Sn118 5.93 8.26 17.35; Sn121 5.37 11.98 17.61; Sn126 2.63 10.07 17.61; O129 3.90 8.41 17.64; O130 6.49 10.21 17.64; O133 4.17 13.65 17.47; O135 5.32 6.34 17.65; O136 7.95 8.18 17.65; O138 1.48 11.77 17.46; O139 3.96 11.08 18.90; O140 6.61 12.84 18.89; O144 1.40 9.20 18.89; H146 3.52 11.72 19.50; Br147 5.18 9.24 21.51; H148 3.95 9.95 21.47", "the path's end": "O106 5.94 8.24 15.44; O109 4.02 11.00 16.37; O110 6.74 12.90 16.21; O114 1.29 9.09 16.21; Sn118 5.94 8.24 17.53; Sn121 5.45 12.00 17.50; Sn126 2.58 10.00 17.50; O129 3.85 8.39 17.47; O130 6.53 10.26 17.47; O133 4.18 13.61 17.47; O135 5.30 6.28 17.57; O136 8.00 8.17 17.57; O138 1.50 11.74 17.47; O139 4.01 11.00 19.07; O140 6.61 12.82 18.86; O144 1.41 9.18 18.86; H146 3.53 11.69 19.63; Br147 5.72 8.55 20.09; H148 4.49 10.32 19.64"}, "run_times": ["search for the lowest product with the learned potential PET-MAD and D3(BJ), 2 runs (146 to 148 atoms): 393 to 428 s each on 16 vCPUs (AMD EPYC).", "r²SCAN+rVV10 relaxation in VASP, with the learned potential PET-MAD choosing the steps (144 atoms): 1,544 s on 16 vCPUs (AMD EPYC).", "r²SCAN+rVV10 single point in VASP, after a rough start in RPBE, 10 runs (144 to 148 atoms): 382 to 1,119 s each on 32 vCPUs (AMD EPYC, Intel Xeon).", "r²SCAN+rVV10 relaxation of a molecule in VASP, with the learned potential PET-MAD choosing the steps, 2 runs (2 to 3 atoms): 61 to 98 s each on 8 vCPUs (AMD EPYC).", "r²SCAN+rVV10 single point of a molecule in VASP, after a rough start in RPBE, 2 runs (2 to 3 atoms): 79 to 95 s each on 8 vCPUs (AMD EPYC).", "r²SCAN+rVV10 relaxation in VASP, with the learned potential PET-MAD choosing the steps, 7 runs (145 to 148 atoms): 602 to 2,205 s each on 32 vCPUs (AMD EPYC, Intel Xeon).", "relaxations with the learned potential PET-MAD and D3(BJ), 2 runs (145 to 146 atoms): 199 to 211 s each on 8 vCPUs (AMD EPYC, Intel Xeon).", "search for the step's paths with the learned potential PET-MAD and D3(BJ) (148 atoms): 3,940 s on 16 vCPUs (AMD EPYC).", "starts for a second search with the learned potential PET-MAD and D3(BJ) (148 atoms): 438 s on 8 vCPUs (AMD EPYC).", "searches for saddles and their ends with a learned potential, and not DFT (148 atoms): 19 s on one shared H100.", "single points on a second search's paths with the learned potential PET-MAD and D3(BJ) (148 atoms): 64 s on 4 vCPUs (AMD EPYC).", "r²SCAN+rVV10 search for saddles and their ends in VASP, with the learned potential PET-MAD choosing the steps (148 atoms): 2,774 s on 32 vCPUs (AMD EPYC).", "first guesses at the step's saddles with the learned potential PET-MAD and D3(BJ) (148 atoms): 220 s on 16 vCPUs (Intel Xeon).", "relaxations with a learned potential, and not DFT (145 atoms): 13 s on one shared H100.", "checks of the proposed structures with the learned potential PET-MAD and D3(BJ) (148 atoms): 47 s on 8 vCPUs (Intel Xeon).", "rev-vdW-DF2 single point in VASP, after a rough start in RPBE, 4 runs (145 to 148 atoms): 982 to 1,873 s each on 16 vCPUs (AMD EPYC, Intel Xeon).", "RPBE single point in VASP, after a rough start in RPBE, 4 runs (145 to 148 atoms): 664 to 1,281 s each on 16 vCPUs (AMD EPYC, Intel Xeon).", "HSE06-D3(BJ) single point in VASP, after a rough start in RPBE, 4 runs (145 to 148 atoms): 1,839 to 3,215 s each on 32 vCPUs (AMD EPYC, Intel Xeon).", "rev-vdW-DF2 single point of a molecule in VASP, after a rough start in RPBE, 2 runs (2 to 3 atoms): 32 to 41 s each on 8 vCPUs (AMD EPYC).", "RPBE single point of a molecule in VASP, after a rough start in RPBE, 2 runs (2 to 3 atoms): 15 to 21 s each on 8 vCPUs (AMD EPYC).", "HSE06-D3(BJ) single point of a molecule in VASP, after a rough start in RPBE, 2 runs (2 to 3 atoms): 23 to 32 s each on 8 vCPUs (AMD EPYC).", "r²SCAN+rVV10 force constants by finite differences in VASP, 3 runs (145 to 148 atoms): 12,511 to 31,000 s each on 32 vCPUs (AMD EPYC, Intel Xeon).", "r²SCAN+rVV10 force constants by finite differences in VASP, 2 runs (2 to 3 atoms): 238 to 427 s each on 8 vCPUs (AMD EPYC)."]}